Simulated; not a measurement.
{"material": "amorphous Ti₀.₇Mg₀.₃O₁.₇ on Ge", "family": "amorphous insulators on silicon, germanium and other cubic channels", "design": {"channel": "Ge", "host": "Ti", "guest": "Mg", "share": 0.3, "nitrogen": 0}, "what": "one periodic stack of amorphous Ti₀.₇Mg₀.₃O₁.₇ and Ge(001), with two interfaces", "formula": "Mg15Ti35Ge88O101", "method": "A stack is periodic, with two abrupt interfaces on Ge(001), and has no native oxide, interlayer, hydrogen or fixed charge. The insulator has just enough extra anions to take the electrons of the faces' cut bonds. The insulator was melted and quenched between the faces by the learned potential PET-MAD, with every mass set to 25 u, under restraints that keep the channel whole, its back bonds free of anions, the anions apart and the film unpolarised. Then r²SCAN relaxed it for up to about eight steps at one k-point, with the channel's inner planes held, and lined up the two sides by the potentials at their atoms. The insulator's edges are medians over 6 cells of the glass alone, which PET-MAD quenched and r²SCAN relaxed. They are from PBE0 with 1/ε∞ of exact exchange, in one snapshot of PET-MAD's zero-point and 300 K vibrations. The channel's edges are HSE06's at r²SCAN's lattice, with the valence edge raised as spin–orbit coupling raises r²SCAN's. The code is our DFT code, but for the channel's lattice and spin–orbit shift and the glass's ε∞, which are VASP's.", "check_against_measurements": {"summary": "This method failed its check, against internal photoemission from one group on 12 channels and photoemission from seven groups on silicon. Between channels, a change in the insulator's conduction edge over the channel's valence edge was 0.68 eV off (root mean square), where 0.5 was allowed and predicting no change gives 0.70. A change of insulator was 0.69 eV off for electrons, against 0.64, and 0.87 for holes, against 0.92. Without silica, both were about twice as far off as predicting no change. Against internal photoemission, the conduction edges of insulators other than silica lay 0.5 eV too low on silicon, on average, and 0.5 eV too high on germanium. Barriers for holes were 0.7 eV too high on average, and Al₂O₃'s and HfO₂'s on silicon 0.9 to 2.3 eV too high. Nine of the alloy channels weren't compared, SiGe among them. The channel's gap, which the barrier for electrons subtracts, is unchecked, as are the density, the permittivity and the bonds.", "properties": {}}, "caveats": ["The potential feels no long-range field, and it sets where the ions near the interface end up, and so the interface's dipole. Melting eight pairs again in r²SCAN moved their mean barriers by up to 0.7 eV, and the standard errors leave that out.", "A stack has a gap if r²SCAN gives it over 0.3 eV at its one k-point. The others are averaged in, and the mean is unsound if they are the majority.", "By our own rule, a cell is partly crystallised if its cations' strongest Bragg peak is over half a perfect crystal's. Glassy ones have 0.15 to 0.4 of it, and some lie between.", "The hybrid's gaps of these glasses can miss those of real films by about 2 eV either way. Silica's is 9.9 eV against a measured 8.9 (Afanas'ev and Stesmans, 2000)."], "this_stack": {"electron_barrier_ev": 1.305, "hole_barrier_ev": 3.067, "r2scan_gap_at_one_k_point_ev": 0.86}, "mean_of_all_stacks": {"electron_barrier_ev": 1.511, "hole_barrier_ev": 2.858, "percent_with_a_gap": 100.0}, "partly_crystallised": false, "strongest_bragg_peak_of_the_cations": 0.181, "mean_atom_of_the_channel_faces": {"bonds_to_insulator_anions": 2.0, "bonds_to_insulator_cations": 0.0, "bonds_along_the_face": 0.0, "share_with_under_four_bonds": 0.0}, "largest_force_left_ev_angstrom": 0.064, "quench_ps": 14.7, "structure_from_learned_potential": {"lattice_angstrom": [[11.361, 0.0, 0.0], [0.0, 11.361, 0.0], [0.0, 0.0, 30.842]], "sites_fractional": [["Ge", 0.9795, 0.9764, 0.461], ["Ge", 0.2341, 0.2349, 0.4639], ["Ge", 0.9797, 0.4729, 0.4681], ["Ge", 0.2629, 0.7804, 0.4641], ["Ge", 0.4904, 0.9851, 0.46], ["Ge", 0.7719, 0.2663, 0.4591], ["Ge", 0.5199, 0.5199, 0.4633], ["Ge", 0.7359, 0.7219, 0.4669], ["Ge", 0.1202, 0.3739, 0.4179], ["Ge", 0.3761, 0.1275, 0.4163], ["Ge", 0.1226, 0.8743, 0.4135], ["Ge", 0.3725, 0.6295, 0.4194], ["Ge", 0.6272, 0.3782, 0.416], ["Ge", 0.8848, 0.1296, 0.4146], ["Ge", 0.6329, 0.8672, 0.4176], ["Ge", 0.8778, 0.6168, 0.4189], ["Ge", 0.0048, 0.2527, 0.3681], ["Ge", 0.2499, 0.0023, 0.3693], ["Ge", 0.9973, 0.7451, 0.37], ["Ge", 0.2493, 0.5008, 0.3723], ["Ge", 0.5012, 0.2524, 0.3702], ["Ge", 0.7522, 0.0009, 0.371], ["Ge", 0.4996, 0.7501, 0.3705], ["Ge", 0.7512, 0.5016, 0.3695], ["Ge", 0.125, 0.125, 0.3223], ["Ge", 0.375, 0.375, 0.3223], ["Ge", 0.125, 0.625, 0.3223], ["Ge", 0.375, 0.875, 0.3223], ["Ge", 0.625, 0.125, 0.3223], ["Ge", 0.875, 0.375, 0.3223], ["Ge", 0.625, 0.625, 0.3223], ["Ge", 0.875, 0.875, 0.3223], ["Ge", 0.0, 0.0, 0.2763], ["Ge", 0.25, 0.25, 0.2763], ["Ge", 0.0, 0.5, 0.2763], ["Ge", 0.25, 0.75, 0.2763], ["Ge", 0.5, 0.0, 0.2763], ["Ge", 0.75, 0.25, 0.2763], ["Ge", 0.5, 0.5, 0.2763], ["Ge", 0.75, 0.75, 0.2763], ["Ge", 0.125, 0.375, 0.2302], ["Ge", 0.375, 0.125, 0.2302], ["Ge", 0.125, 0.875, 0.2302], ["Ge", 0.375, 0.625, 0.2302], ["Ge", 0.625, 0.375, 0.2302], ["Ge", 0.875, 0.125, 0.2302], ["Ge", 0.625, 0.875, 0.2302], ["Ge", 0.875, 0.625, 0.2302], ["Ge", 0.0, 0.25, 0.1842], ["Ge", 0.25, 0.0, 0.1842], ["Ge", 0.0, 0.75, 0.1842], ["Ge", 0.25, 0.5, 0.1842], ["Ge", 0.5, 0.25, 0.1842], ["Ge", 0.75, 0.0, 0.1842], ["Ge", 0.5, 0.75, 0.1842], ["Ge", 0.75, 0.5, 0.1842], ["Ge", 0.125, 0.125, 0.1381], ["Ge", 0.375, 0.375, 0.1381], ["Ge", 0.125, 0.625, 0.1381], ["Ge", 0.375, 0.875, 0.1381], ["Ge", 0.625, 0.125, 0.1381], ["Ge", 0.875, 0.375, 0.1381], ["Ge", 0.625, 0.625, 0.1381], ["Ge", 0.875, 0.875, 0.1381], ["Ge", 0.9943, 0.0041, 0.0899], ["Ge", 0.2529, 0.2489, 0.0916], ["Ge", 0.0007, 0.497, 0.0931], ["Ge", 0.2522, 0.752, 0.0904], ["Ge", 0.4953, 0.0023, 0.092], ["Ge", 0.7528, 0.252, 0.089], ["Ge", 0.5036, 0.4954, 0.0892], ["Ge", 0.7539, 0.7503, 0.0944], ["Ge", 0.1326, 0.3796, 0.0478], ["Ge", 0.3729, 0.1247, 0.0433], ["Ge", 0.1216, 0.879, 0.0459], ["Ge", 0.3822, 0.6285, 0.0444], ["Ge", 0.6337, 0.3751, 0.0395], ["Ge", 0.8804, 0.1351, 0.0393], ["Ge", 0.6309, 0.8791, 0.052], ["Ge", 0.881, 0.6288, 0.0502], ["Ge", 0.0367, 0.2455, 0.9958], ["Ge", 0.2271, 0.0145, 0.9983], ["Ge", 0.0208, 0.73, 0.0023], ["Ge", 0.2382, 0.5192, 0.001], ["Ge", 0.5169, 0.227, 0.996], ["Ge", 0.7263, 0.0161, 0.0023], ["Ge", 0.5353, 0.7395, 0.0043], ["Ge", 0.7509, 0.5314, 0.9993], ["O", 0.958, 0.7698, 0.9527], ["O", 0.4308, 0.7361, 0.767], ["Mg", 0.8673, 0.1987, 0.6729], ["Ti", 0.9304, 0.6744, 0.7218], ["Mg", 0.0687, 0.546, 0.5739], ["O", 0.6837, 0.4682, 0.6593], ["O", 0.3529, 0.0895, 0.5686], ["Mg", 0.6294, 0.747, 0.5635], ["O", 0.009, 0.1489, 0.6402], ["Mg", 0.5573, 0.3787, 0.8093], ["Ti", 0.1926, 0.6744, 0.8609], ["O", 0.1869, 0.3017, 0.8723], ["O", 0.5312, 0.0237, 0.5133], ["O", 0.8314, 0.7137, 0.6802], ["Ti", 0.9093, 0.2465, 0.8083], ["O", 0.4972, 0.8189, 0.9572], ["O", 0.1359, 0.1309, 0.9757], ["O", 0.357, 0.9384, 0.8055], ["O", 0.033, 0.9085, 0.6557], ["Ti", 0.5813, 0.3471, 0.9085], ["O", 0.892, 0.5117, 0.713], ["Mg", 0.3494, 0.2202, 0.8855], ["Ti", 0.0896, 0.3088, 0.6379], ["Ti", 0.642, 0.7327, 0.6808], ["O", 0.2392, 0.835, 0.8739], ["O", 0.4614, 0.2823, 0.9465], ["Mg", 0.8578, 0.3806, 0.9108], ["O", 0.5137, 0.1362, 0.8833], ["Ti", 0.8439, 0.893, 0.5359], ["O", 0.8139, 0.0282, 0.6486], ["O", 0.1531, 0.2599, 0.5854], ["O", 0.301, 0.3338, 0.7648], ["O", 0.6707, 0.6094, 0.7346], ["O", 0.9494, 0.0346, 0.9134], ["O", 0.5687, 0.9907, 0.8093], ["O", 0.0143, 0.8173, 0.7442], ["O", 0.3122, 0.6785, 0.6463], ["O", 0.49, 0.8304, 0.6871], ["O", 0.1423, 0.4496, 0.8008], ["O", 0.6002, 0.0959, 0.9784], ["O", 0.7811, 0.7369, 0.5223], ["Mg", 0.9946, 0.5406, 0.8262], ["O", 0.531, 0.0352, 0.6478], ["Mg", 0.958, 0.7336, 0.6285], ["O", 0.4536, 0.3596, 0.6929], ["O", 0.266, 0.5826, 0.7268], ["O", 0.6379, 0.6334, 0.9864], ["Ti", 0.2255, 0.9862, 0.845], ["O", 0.9082, 0.5728, 0.6109], ["O", 0.3061, 0.1529, 0.8213], ["Ti", 0.3326, 0.259, 0.704], ["O", 0.4195, 0.3217, 0.593], ["O", 0.7068, 0.332, 0.9404], ["Ti", 0.4316, 0.5539, 0.8765], ["O", 0.0192, 0.9067, 0.5109], ["O", 0.8657, 0.2264, 0.7369], ["Ti", 0.4283, 0.0941, 0.7885], ["Ti", 0.29, 0.5001, 0.7749], ["Ti", 0.3634, 0.8221, 0.9207], ["O", 0.8304, 0.9284, 0.4744], ["O", 0.0132, 0.3123, 0.9439], ["O", 0.0428, 0.5201, 0.5143], ["O", 0.2676, 0.8678, 0.5812], ["O", 0.9265, 0.2604, 0.8654], ["Ti", 0.8865, 0.6619, 0.9121], ["O", 0.9277, 0.8163, 0.8661], ["O", 0.8634, 0.5392, 0.8722], ["O", 0.1181, 0.4618, 0.627], ["Mg", 0.6861, 0.6071, 0.8682], ["O", 0.7081, 0.1877, 0.5014], ["O", 0.8881, 0.4064, 0.7972], ["Mg", 0.0587, 0.1692, 0.9011], ["O", 0.9194, 0.348, 0.6466], ["O", 0.9401, 0.8544, 0.5836], ["Ti", 0.1957, 0.1358, 0.5539], ["Ti", 0.7887, 0.5057, 0.7688], ["O", 0.6534, 0.7312, 0.6264], ["Ti", 0.4475, 0.1683, 0.6077], ["Mg", 0.1934, 0.5622, 0.6685], ["Ti", 0.9819, 0.8407, 0.8106], ["O", 0.4651, 0.498, 0.7732], ["O", 0.693, 0.1991, 0.6829], ["O", 0.3395, 0.6596, 0.9107], ["Mg", 0.4082, 0.9211, 0.5471], ["O", 0.6865, 0.9146, 0.5556], ["O", 0.848, 0.5304, 0.9542], ["Ti", 0.4864, 0.8462, 0.8218], ["O", 0.0933, 0.5742, 0.8882], ["Mg", 0.3895, 0.9902, 0.684], ["Ti", 0.7002, 0.9222, 0.768], ["Ti", 0.9485, 0.0206, 0.6129], ["Ti", 0.3595, 0.4101, 0.5488], ["O", 0.103, 0.0218, 0.5759], ["Ti", 0.3115, 0.7032, 0.5868], ["O", 0.6679, 0.3802, 0.7468], ["O", 0.2023, 0.7518, 0.515], ["O", 0.6446, 0.0603, 0.738], ["O", 0.8445, 0.9158, 0.7887], ["O", 0.8508, 0.055, 0.5609], ["Ti", 0.6761, 0.0821, 0.5443], ["O", 0.1873, 0.3078, 0.6859], ["O", 0.065, 0.2072, 0.7955], ["O", 0.3727, 0.889, 0.4817], ["O", 0.6713, 0.5288, 0.8114], ["O", 0.517, 0.6685, 0.8439], ["O", 0.2859, 0.5449, 0.5661], ["O", 0.304, 0.5842, 0.8314], ["O", 0.4744, 0.458, 0.5128], ["Ti", 0.1877, 0.2915, 0.8118], ["O", 0.7456, 0.9332, 0.9549], ["O", 0.5418, 0.2092, 0.7945], ["O", 0.8827, 0.6401, 0.7803], ["Mg", 0.1398, 0.4227, 0.9152], ["O", 0.2686, 0.8639, 0.7033], ["O", 0.1138, 0.7091, 0.5906], ["Ti", 0.1174, 0.8463, 0.5582], ["O", 0.084, 0.9606, 0.8198], ["O", 0.347, 0.1561, 0.6562], ["O", 0.3765, 0.1089, 0.734], ["O", 0.471, 0.8862, 0.8808], ["O", 0.0883, 0.7053, 0.8179], ["O", 0.4537, 0.7507, 0.5656], ["O", 0.2677, 0.4421, 0.9545], ["O", 0.1553, 0.124, 0.4938], ["O", 0.7213, 0.0203, 0.8772], ["Ti", 0.7114, 0.2159, 0.7442], ["O", 0.4318, 0.3918, 0.8626], ["Ti", 0.6681, 0.0348, 0.6762], ["Ti", 0.11, 0.8364, 0.697], ["O", 0.6015, 0.1609, 0.5845], ["Ti", 0.6402, 0.14, 0.846], ["O", 0.6152, 0.6292, 0.4849], ["O", 0.8675, 0.3699, 0.484], ["O", 0.7683, 0.1591, 0.8031], ["O", 0.2841, 0.9213, 0.9576], ["O", 0.6338, 0.7898, 0.7939], ["Ti", 0.8448, 0.9325, 0.904], ["Mg", 0.5848, 0.9884, 0.9201], ["O", 0.502, 0.6113, 0.6895], ["O", 0.2858, 0.3001, 0.5132], ["O", 0.5726, 0.5153, 0.9057], ["O", 0.0662, 0.6798, 0.6828], ["Ti", 0.8476, 0.4881, 0.6534], ["O", 0.662, 0.3027, 0.8574], ["O", 0.7522, 0.7304, 0.9053], ["Ti", 0.3823, 0.7268, 0.7029], ["Ti", 0.5563, 0.6341, 0.7796], ["Ti", 0.5749, 0.4659, 0.7014], ["O", 0.2149, 0.0772, 0.8904], ["O", 0.6993, 0.8754, 0.7089], ["O", 0.1291, 0.626, 0.9857]]}, "structure_after_r2scan": {"lattice_angstrom": [[11.361, 0.0, 0.0], [0.0, 11.361, 0.0], [0.0, 0.0, 30.842]], "sites_fractional": [["Ge", 0.98, 0.9737, 0.4578], ["Ge", 0.2334, 0.233, 0.4618], ["Ge", 0.9767, 0.4709, 0.465], ["Ge", 0.2619, 0.7757, 0.4622], ["Ge", 0.4853, 0.9826, 0.4573], ["Ge", 0.7698, 0.2662, 0.4572], ["Ge", 0.5203, 0.5192, 0.4612], ["Ge", 0.7338, 0.7209, 0.4634], ["Ge", 0.1183, 0.3707, 0.417], ["Ge", 0.3752, 0.1274, 0.4152], ["Ge", 0.1229, 0.8721, 0.4124], ["Ge", 0.3713, 0.6262, 0.4187], ["Ge", 0.6265, 0.3779, 0.4149], ["Ge", 0.8829, 0.1293, 0.4142], ["Ge", 0.6306, 0.8675, 0.4169], ["Ge", 0.8764, 0.6157, 0.4176], ["Ge", 0.003, 0.2507, 0.3671], ["Ge", 0.2495, 0.0013, 0.3683], ["Ge", 0.9964, 0.7441, 0.3688], ["Ge", 0.2479, 0.4984, 0.3711], ["Ge", 0.5004, 0.2522, 0.369], ["Ge", 0.7513, 0.9998, 0.3702], ["Ge", 0.4987, 0.7488, 0.3697], ["Ge", 0.7508, 0.5008, 0.3681], ["Ge", 0.125, 0.125, 0.3223], ["Ge", 0.375, 0.375, 0.3223], ["Ge", 0.125, 0.625, 0.3223], ["Ge", 0.375, 0.875, 0.3223], ["Ge", 0.625, 0.125, 0.3223], ["Ge", 0.875, 0.375, 0.3223], ["Ge", 0.625, 0.625, 0.3223], ["Ge", 0.875, 0.875, 0.3223], ["Ge", 0.0, 0.0, 0.2763], ["Ge", 0.25, 0.25, 0.2763], ["Ge", 0.0, 0.5, 0.2763], ["Ge", 0.25, 0.75, 0.2763], ["Ge", 0.5, 0.0, 0.2763], ["Ge", 0.75, 0.25, 0.2763], ["Ge", 0.5, 0.5, 0.2763], ["Ge", 0.75, 0.75, 0.2763], ["Ge", 0.125, 0.375, 0.2302], ["Ge", 0.375, 0.125, 0.2302], ["Ge", 0.125, 0.875, 0.2302], ["Ge", 0.375, 0.625, 0.2302], ["Ge", 0.625, 0.375, 0.2302], ["Ge", 0.875, 0.125, 0.2302], ["Ge", 0.625, 0.875, 0.2302], ["Ge", 0.875, 0.625, 0.2302], ["Ge", 0.0, 0.25, 0.1842], ["Ge", 0.25, 0.0, 0.1842], ["Ge", 0.0, 0.75, 0.1842], ["Ge", 0.25, 0.5, 0.1842], ["Ge", 0.5, 0.25, 0.1842], ["Ge", 0.75, 0.0, 0.1842], ["Ge", 0.5, 0.75, 0.1842], ["Ge", 0.75, 0.5, 0.1842], ["Ge", 0.125, 0.125, 0.1381], ["Ge", 0.375, 0.375, 0.1381], ["Ge", 0.125, 0.625, 0.1381], ["Ge", 0.375, 0.875, 0.1381], ["Ge", 0.625, 0.125, 0.1381], ["Ge", 0.875, 0.375, 0.1381], ["Ge", 0.625, 0.625, 0.1381], ["Ge", 0.875, 0.875, 0.1381], ["Ge", 0.994, 0.0034, 0.0899], ["Ge", 0.2526, 0.2489, 0.0915], ["Ge", 0.0, 0.4976, 0.093], ["Ge", 0.2508, 0.7524, 0.0905], ["Ge", 0.4949, 0.0026, 0.0921], ["Ge", 0.7514, 0.2529, 0.0891], ["Ge", 0.5016, 0.4973, 0.089], ["Ge", 0.7528, 0.7515, 0.0943], ["Ge", 0.1327, 0.3806, 0.0473], ["Ge", 0.3716, 0.1237, 0.0423], ["Ge", 0.119, 0.8768, 0.0451], ["Ge", 0.3797, 0.6305, 0.0432], ["Ge", 0.6307, 0.3754, 0.039], ["Ge", 0.8785, 0.1348, 0.0391], ["Ge", 0.6289, 0.8795, 0.0508], ["Ge", 0.8793, 0.6295, 0.0495], ["Ge", 0.0356, 0.2451, 0.9963], ["Ge", 0.2241, 0.0137, 0.998], ["Ge", 0.0189, 0.7278, 0.0006], ["Ge", 0.2367, 0.5194, 0.9997], ["Ge", 0.5162, 0.2251, 0.9952], ["Ge", 0.7244, 0.0163, 0.0015], ["Ge", 0.5319, 0.7425, 0.0027], ["Ge", 0.7448, 0.5343, 0.9998], ["O", 0.9549, 0.768, 0.9508], ["O", 0.4242, 0.7349, 0.7631], ["Mg", 0.8605, 0.1949, 0.67], ["Ti", 0.9196, 0.6711, 0.7198], ["Mg", 0.0437, 0.5447, 0.5714], ["O", 0.6752, 0.4645, 0.6576], ["O", 0.3486, 0.0853, 0.567], ["Mg", 0.6249, 0.742, 0.5581], ["O", 0.0003, 0.1471, 0.636], ["Mg", 0.5461, 0.3739, 0.808], ["Ti", 0.1829, 0.6723, 0.8587], ["O", 0.1795, 0.3007, 0.8712], ["O", 0.524, 0.0251, 0.5106], ["O", 0.8203, 0.7116, 0.6786], ["Ti", 0.899, 0.2489, 0.8101], ["O", 0.4931, 0.8219, 0.9549], ["O", 0.1322, 0.1299, 0.9754], ["O", 0.3447, 0.9352, 0.8044], ["O", 0.0223, 0.903, 0.6532], ["Ti", 0.5779, 0.3558, 0.9093], ["O", 0.8826, 0.5083, 0.7108], ["Mg", 0.3418, 0.2154, 0.8833], ["Ti", 0.082, 0.3056, 0.6341], ["Ti", 0.6312, 0.7266, 0.6765], ["O", 0.2282, 0.8333, 0.8729], ["O", 0.4631, 0.2773, 0.9444], ["Mg", 0.857, 0.3871, 0.9124], ["O", 0.4951, 0.1168, 0.8794], ["Ti", 0.8405, 0.8893, 0.5318], ["O", 0.8063, 0.0242, 0.6466], ["O", 0.1493, 0.2551, 0.5824], ["O", 0.2897, 0.3306, 0.7621], ["O", 0.659, 0.6031, 0.7324], ["O", 0.941, 0.0387, 0.9088], ["O", 0.5578, 0.9836, 0.805], ["O", 0.0057, 0.8125, 0.7421], ["O", 0.3016, 0.6732, 0.6421], ["O", 0.478, 0.8231, 0.6806], ["O", 0.1328, 0.4479, 0.7983], ["O", 0.6, 0.096, 0.9768], ["O", 0.7821, 0.7332, 0.5188], ["Mg", 0.985, 0.5398, 0.825], ["O", 0.522, 0.0339, 0.6472], ["Mg", 0.9488, 0.7332, 0.6268], ["O", 0.446, 0.3532, 0.6908], ["O", 0.2566, 0.5771, 0.7229], ["O", 0.6317, 0.6337, 0.9847], ["Ti", 0.2146, 0.984, 0.8439], ["O", 0.8946, 0.5734, 0.6092], ["O", 0.2923, 0.1504, 0.8187], ["Ti", 0.3234, 0.2542, 0.701], ["O", 0.4179, 0.3169, 0.5909], ["O", 0.705, 0.3419, 0.9399], ["Ti", 0.4196, 0.5513, 0.8743], ["O", 0.0179, 0.9013, 0.5081], ["O", 0.8619, 0.2216, 0.734], ["Ti", 0.4151, 0.0896, 0.7868], ["Ti", 0.2796, 0.496, 0.7717], ["Ti", 0.354, 0.8199, 0.9189], ["O", 0.8306, 0.9265, 0.4712], ["O", 0.0116, 0.3131, 0.9443], ["O", 0.0392, 0.5203, 0.5113], ["O", 0.2608, 0.8645, 0.5785], ["O", 0.919, 0.2691, 0.8665], ["Ti", 0.8735, 0.6635, 0.9122], ["O", 0.9162, 0.8182, 0.8639], ["O", 0.854, 0.5435, 0.871], ["O", 0.107, 0.4587, 0.6218], ["Mg", 0.6762, 0.6119, 0.865], ["O", 0.7064, 0.1858, 0.4995], ["O", 0.8805, 0.4067, 0.796], ["Mg", 0.0526, 0.1718, 0.9005], ["O", 0.9118, 0.3458, 0.6444], ["O", 0.9336, 0.8509, 0.5808], ["Ti", 0.1908, 0.1285, 0.5527], ["Ti", 0.7775, 0.5028, 0.7673], ["O", 0.6455, 0.7265, 0.6221], ["Ti", 0.4442, 0.1645, 0.606], ["Mg", 0.1821, 0.5577, 0.6642], ["Ti", 0.9726, 0.8396, 0.8087], ["O", 0.4556, 0.4933, 0.7701], ["O", 0.6862, 0.1974, 0.6806], ["O", 0.3294, 0.6587, 0.9084], ["Mg", 0.4028, 0.9199, 0.5444], ["O", 0.6806, 0.9091, 0.5496], ["O", 0.8421, 0.5353, 0.954], ["Ti", 0.4756, 0.84, 0.8186], ["O", 0.0877, 0.5682, 0.8852], ["Mg", 0.3793, 0.9858, 0.6812], ["Ti", 0.69, 0.9154, 0.765], ["Ti", 0.94, 0.0156, 0.6099], ["Ti", 0.3649, 0.4063, 0.5456], ["O", 0.0961, 0.0163, 0.5741], ["Ti", 0.3069, 0.699, 0.5813], ["O", 0.6605, 0.3762, 0.7451], ["O", 0.2048, 0.7448, 0.5138], ["O", 0.6455, 0.0582, 0.7366], ["O", 0.8348, 0.912, 0.7855], ["O", 0.8446, 0.0496, 0.5587], ["Ti", 0.6695, 0.0772, 0.5406], ["O", 0.1794, 0.3082, 0.6821], ["O", 0.0533, 0.2068, 0.796], ["O", 0.3683, 0.8876, 0.4793], ["O", 0.6617, 0.5243, 0.8097], ["O", 0.5056, 0.6644, 0.8405], ["O", 0.2939, 0.5414, 0.5626], ["O", 0.2941, 0.5842, 0.8284], ["O", 0.4842, 0.4516, 0.511], ["Ti", 0.1778, 0.2905, 0.8107], ["O", 0.7444, 0.9333, 0.9538], ["O", 0.5283, 0.204, 0.7935], ["O", 0.8712, 0.6379, 0.7778], ["Mg", 0.1381, 0.4223, 0.9149], ["O", 0.2588, 0.8588, 0.6998], ["O", 0.1047, 0.7031, 0.5874], ["Ti", 0.1116, 0.8407, 0.5557], ["O", 0.0741, 0.9598, 0.8172], ["O", 0.3371, 0.1526, 0.6538], ["O", 0.3665, 0.1044, 0.7316], ["O", 0.4612, 0.8771, 0.8779], ["O", 0.0764, 0.7034, 0.8161], ["O", 0.4489, 0.7509, 0.5619], ["O", 0.2691, 0.4445, 0.9526], ["O", 0.1572, 0.1212, 0.4924], ["O", 0.7092, 0.0142, 0.8751], ["Ti", 0.7102, 0.2133, 0.7424], ["O", 0.4199, 0.3919, 0.8608], ["Ti", 0.6613, 0.0339, 0.6746], ["Ti", 0.1004, 0.8317, 0.6947], ["O", 0.5965, 0.1512, 0.5828], ["Ti", 0.6227, 0.133, 0.8451], ["O", 0.6094, 0.6347, 0.4826], ["O", 0.8637, 0.3706, 0.4821], ["O", 0.7577, 0.1672, 0.803], ["O", 0.2775, 0.9227, 0.9555], ["O", 0.6261, 0.7833, 0.7927], ["Ti", 0.8372, 0.934, 0.9018], ["Mg", 0.5783, 0.9726, 0.9198], ["O", 0.4936, 0.6057, 0.6858], ["O", 0.2865, 0.3058, 0.5092], ["O", 0.5635, 0.521, 0.9027], ["O", 0.0556, 0.6757, 0.6801], ["Ti", 0.8383, 0.4843, 0.6517], ["O", 0.6416, 0.2957, 0.8585], ["O", 0.7405, 0.7336, 0.904], ["Ti", 0.3709, 0.7201, 0.6967], ["Ti", 0.5445, 0.6309, 0.7769], ["Ti", 0.5663, 0.4606, 0.6997], ["O", 0.2054, 0.0765, 0.8888], ["O", 0.6831, 0.8705, 0.7059], ["O", 0.1251, 0.6229, 0.9834]]}, "definitions": "The barrier for holes is the channel's valence edge less the insulator's, and that for electrons is the insulator's conduction edge less the channel's. By our own rule, the glass's valence edge passes over one filled level for every 20 anions, which in oxides usually puts it 0.2 to 0.7 eV under the highest, and with nitrogen can put it further. Its conduction edge passes over up to as many empty levels that are spread over fewer than ten atoms.", "run_times": ["r²SCAN and HSE06 on the channel's crystal in our DFT code (8 atoms): 44 s on 16 vCPUs (Intel Xeon).", "melt, quench and vibrations of the glass with PET-MAD, 6 runs (108 atoms): 1,388 to 2,891 s each on 4 vCPUs (AMD EPYC, Intel Xeon).", "r²SCAN relaxation of the glass in our DFT code, 6 runs (108 atoms): 123 to 564 s each on 16 vCPUs (AMD EPYC).", "levels of the glass in our DFT code, once with HSE06 and twice with dielectric-dependent PBE0, 6 runs (108 atoms): 455 to 733 s each on 16 vCPUs (AMD EPYC, Intel Xeon).", "melt and quench of the insulator on the channel with PET-MAD, 10 runs (239 atoms): 618 to 2,309 s each on 16 vCPUs (AMD EPYC, Intel Xeon).", "r²SCAN relaxation of the stack in our DFT code, 10 runs (239 atoms): 233 to 560 s each on 16 vCPUs (AMD EPYC, Intel Xeon)."]}